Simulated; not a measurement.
{"series": "Core levels after adsorption of SiHCl3 on hydroxylated crystalline oxides", "what_changes": "the oxide", "about": "These values are gathered from the members' own records, and the series may have further members that aren't given here. A pair of members is compared in the methods that have both. The methods disagree on it if two put it in opposite orders, each by more than any stated margin, and it's otherwise too close to tell if one is within that margin. Signs are counted likewise. A percentage is null where the mean size is within the margin. Agreement between methods doesn't show that they're right.", "quantities": [{"quantity": "Si 2p3/2 binding energy from the clean face's vacuum level, in eV", "methods_and_checks": ["Plane-wave PAW DFT in VASP 6.6.1, as the difference of total energies with and without a core hole, corrected on a surface for the hole's periodic images. Each functional takes the same structure, which r²SCAN+rVV10 in our DFT code relaxed, mostly from a learned potential's proposal. Each element's binding energies are tied to one measured line, so the functionals' agreement on their size shows little, and it's their changes between members that test them. The runs have a frozen core, and on our test molecules r²SCAN's 2p shifts of Al, Si, P and S were on average 6 to 7% larger than all-electron PySCF's, by up to 0.6 eV, and some metals' were off by as large a share or more. A small shift whose initial- and final-state parts nearly cancel can be off by a larger one. A member with unlike atoms of an element gives the sort that its note names. Unless the quantity names an element, that atom can be of another element from one member to the next, as the one that binds comes first. Outside metals each face has its own zero, its vacuum level, so a change of binding energy between faces includes that of their potentials, and spectra wouldn't show it as it stands. Members can differ in their site and coverage, and their own records have the known errors."], "members": [{"member": "hydroxylated anatase TiO₂(001), with 4.7 terminal OH per nm²", "note": "2p3/2 of Si in SiHCl3, bonded to H and 3 Cl, and to O of the surface; its sort is unchecked against measurements", "r²SCAN": 108.09, "HSE06": 108.25, "PBEsol": 107.85}, {"member": "hydroxylated wurtzite ZnO(0001), with 5.6 bridging OH per nm²", "note": "2p3/2 of Si in SiHCl3, bonded to H and 3 Cl, and to O of the surface; its own record has a doubt; its sort is unchecked against measurements", "r²SCAN": 106.15, "HSE06": 106.25, "PBEsol": 105.93}, {"member": "hydroxylated monoclinic ZrO₂(-111), with 4.5 bridging OH per nm²", "note": "2p3/2 of Si in SiHCl3, bonded to H and 3 Cl, and to 2 O of the surface; its sort is unchecked against measurements", "r²SCAN": 106.84, "HSE06": 106.95, "PBEsol": 106.65}], "agreement": {"margin": 0.1, "all methods": {"on_each_member's_sign": {"agree": 3, "disagree": 0}, "on_each_pair's_order": {"agree": 3, "disagree": 0}}, "HSE06 against r²SCAN": {"on_each_member's_sign": {"agree": 3, "disagree": 0}, "on_each_pair's_order": {"agree": 3, "disagree": 0}, "mean_difference": 0.123, "mean_absolute_difference_as_percent_of_the_mean_size": 0.1, "mean_absolute_difference_in_changes_between_members_as_percent_of_their_mean_size": 3.1}, "PBEsol against r²SCAN": {"on_each_member's_sign": {"agree": 3, "disagree": 0}, "on_each_pair's_order": {"agree": 3, "disagree": 0}, "mean_difference": -0.217, "mean_absolute_difference_as_percent_of_the_mean_size": 0.2, "mean_absolute_difference_in_changes_between_members_as_percent_of_their_mean_size": 2.6}}}, {"quantity": "shift from free SiHCl3's Si bonded to H and 3 Cl, in eV", "methods_and_checks": ["Plane-wave PAW DFT in VASP 6.6.1, as the difference of total energies with and without a core hole, corrected on a surface for the hole's periodic images. Each functional takes the same structure, which r²SCAN+rVV10 in our DFT code relaxed, mostly from a learned potential's proposal. Each element's binding energies are tied to one measured line, so the functionals' agreement on their size shows little, and it's their changes between members that test them. The runs have a frozen core, and on our test molecules r²SCAN's 2p shifts of Al, Si, P and S were on average 6 to 7% larger than all-electron PySCF's, by up to 0.6 eV, and some metals' were off by as large a share or more. A small shift whose initial- and final-state parts nearly cancel can be off by a larger one. A member with unlike atoms of an element gives the sort that its note names. Unless the quantity names an element, that atom can be of another element from one member to the next, as the one that binds comes first. Outside metals each face has its own zero, its vacuum level, so a change of binding energy between faces includes that of their potentials, and spectra wouldn't show it as it stands. Members can differ in their site and coverage, and their own records have the known errors."], "members": [{"member": "hydroxylated anatase TiO₂(001), with 4.7 terminal OH per nm²", "note": "2p3/2 of Si in SiHCl3, bonded to H and 3 Cl, and to O of the surface; counted from free SiHCl3's Si bonded to H and 3 Cl; its sort is unchecked against measurements", "r²SCAN": -1.45, "HSE06": -1.35, "PBEsol": -1.53}, {"member": "hydroxylated wurtzite ZnO(0001), with 5.6 bridging OH per nm²", "note": "2p3/2 of Si in SiHCl3, bonded to H and 3 Cl, and to O of the surface; counted from free SiHCl3's Si bonded to H and 3 Cl; its own record has a doubt; its sort is unchecked against measurements", "r²SCAN": -3.4, "HSE06": -3.36, "PBEsol": -3.45}, {"member": "hydroxylated monoclinic ZrO₂(-111), with 4.5 bridging OH per nm²", "note": "2p3/2 of Si in SiHCl3, bonded to H and 3 Cl, and to 2 O of the surface; counted from free SiHCl3's Si bonded to H and 3 Cl; its sort is unchecked against measurements", "r²SCAN": -2.71, "HSE06": -2.65, "PBEsol": -2.73}], "agreement": {"margin": 0.1, "all methods": {"on_each_member's_sign": {"agree": 3, "disagree": 0}, "on_each_pair's_order": {"agree": 3, "disagree": 0}}, "HSE06 against r²SCAN": {"on_each_member's_sign": {"agree": 3, "disagree": 0}, "on_each_pair's_order": {"agree": 3, "disagree": 0}, "mean_difference": 0.0667, "mean_absolute_difference_as_percent_of_the_mean_size": 2.6, "mean_absolute_difference_in_changes_between_members_as_percent_of_their_mean_size": 3.1}, "PBEsol against r²SCAN": {"on_each_member's_sign": {"agree": 3, "disagree": 0}, "on_each_pair's_order": {"agree": 3, "disagree": 0}, "mean_difference": -0.05, "mean_absolute_difference_as_percent_of_the_mean_size": 2.0, "mean_absolute_difference_in_changes_between_members_as_percent_of_their_mean_size": 3.1}}}, {"quantity": "Cl 2p3/2 binding energy from the clean face's vacuum level, in eV", "methods_and_checks": ["Plane-wave PAW DFT in VASP 6.6.1, as the difference of total energies with and without a core hole, corrected on a surface for the hole's periodic images. Each functional takes the same structure, which r²SCAN+rVV10 in our DFT code relaxed, mostly from a learned potential's proposal. Each element's binding energies are tied to one measured line, so the functionals' agreement on their size shows little, and it's their changes between members that test them. The runs have a frozen core, and on our test molecules r²SCAN's 2p shifts of Al, Si, P and S were on average 6 to 7% larger than all-electron PySCF's, by up to 0.6 eV, and some metals' were off by as large a share or more. A small shift whose initial- and final-state parts nearly cancel can be off by a larger one. A member with unlike atoms of an element gives the sort that its note names. Unless the quantity names an element, that atom can be of another element from one member to the next, as the one that binds comes first. Outside metals each face has its own zero, its vacuum level, so a change of binding energy between faces includes that of their potentials, and spectra wouldn't show it as it stands. Members can differ in their site and coverage, and their own records have the known errors."], "members": [{"member": "hydroxylated anatase TiO₂(001), with 4.7 terminal OH per nm²", "note": "2p3/2 of Cl in SiHCl3, bonded to Si, and to Ti of the surface; its sort is unchecked against measurements", "r²SCAN": 204.6, "HSE06": 204.67, "PBEsol": 204.57}, {"member": "hydroxylated wurtzite ZnO(0001), with 5.6 bridging OH per nm²", "note": "2p3/2 of Cl in SiHCl3, bonded to Si; the mean of 1 at 202.18 and 2 at 202.60 in r²SCAN; its own record has a doubt; its sort is unchecked against measurements", "r²SCAN": 202.46, "HSE06": 202.45, "PBEsol": 202.45}, {"member": "hydroxylated monoclinic ZrO₂(-111), with 4.5 bridging OH per nm²", "note": "2p3/2 of Cl in SiHCl3, bonded to Si, and to Zr of the surface; its sort is unchecked against measurements", "r²SCAN": 203.25, "HSE06": 203.26, "PBEsol": 203.31}], "agreement": {"margin": 0.1, "all methods": {"on_each_member's_sign": {"agree": 3, "disagree": 0}, "on_each_pair's_order": {"agree": 3, "disagree": 0}}, "HSE06 against r²SCAN": {"on_each_member's_sign": {"agree": 3, "disagree": 0}, "on_each_pair's_order": {"agree": 3, "disagree": 0}, "mean_difference": 0.0233, "mean_absolute_difference_as_percent_of_the_mean_size": 0.0, "mean_absolute_difference_in_changes_between_members_as_percent_of_their_mean_size": 3.7}, "PBEsol against r²SCAN": {"on_each_member's_sign": {"agree": 3, "disagree": 0}, "on_each_pair's_order": {"agree": 3, "disagree": 0}, "mean_difference": 0.00667, "mean_absolute_difference_as_percent_of_the_mean_size": 0.0, "mean_absolute_difference_in_changes_between_members_as_percent_of_their_mean_size": 4.2}}}, {"quantity": "shift from free SiHCl3's Cl bonded to Si, in eV", "methods_and_checks": ["Plane-wave PAW DFT in VASP 6.6.1, as the difference of total energies with and without a core hole, corrected on a surface for the hole's periodic images. Each functional takes the same structure, which r²SCAN+rVV10 in our DFT code relaxed, mostly from a learned potential's proposal. Each element's binding energies are tied to one measured line, so the functionals' agreement on their size shows little, and it's their changes between members that test them. The runs have a frozen core, and on our test molecules r²SCAN's 2p shifts of Al, Si, P and S were on average 6 to 7% larger than all-electron PySCF's, by up to 0.6 eV, and some metals' were off by as large a share or more. A small shift whose initial- and final-state parts nearly cancel can be off by a larger one. A member with unlike atoms of an element gives the sort that its note names. Unless the quantity names an element, that atom can be of another element from one member to the next, as the one that binds comes first. Outside metals each face has its own zero, its vacuum level, so a change of binding energy between faces includes that of their potentials, and spectra wouldn't show it as it stands. Members can differ in their site and coverage, and their own records have the known errors."], "members": [{"member": "hydroxylated anatase TiO₂(001), with 4.7 terminal OH per nm²", "note": "2p3/2 of Cl in SiHCl3, bonded to Si, and to Ti of the surface; counted from free SiHCl3's Cl bonded to Si; its sort is unchecked against measurements", "r²SCAN": -2.0, "HSE06": -1.92, "PBEsol": -2.02}, {"member": "hydroxylated wurtzite ZnO(0001), with 5.6 bridging OH per nm²", "note": "2p3/2 of Cl in SiHCl3, bonded to Si; the mean of 1 at -4.43 and 2 at -4.00 in r²SCAN; counted from free SiHCl3's Cl bonded to Si; its own record has a doubt; its sort is unchecked against measurements", "r²SCAN": -4.14, "HSE06": -4.15, "PBEsol": -4.14}, {"member": "hydroxylated monoclinic ZrO₂(-111), with 4.5 bridging OH per nm²", "note": "2p3/2 of Cl in SiHCl3, bonded to Si, and to Zr of the surface; counted from free SiHCl3's Cl bonded to Si; its sort is unchecked against measurements", "r²SCAN": -3.35, "HSE06": -3.33, "PBEsol": -3.28}], "agreement": {"margin": 0.1, "all methods": {"on_each_member's_sign": {"agree": 3, "disagree": 0}, "on_each_pair's_order": {"agree": 3, "disagree": 0}}, "HSE06 against r²SCAN": {"on_each_member's_sign": {"agree": 3, "disagree": 0}, "on_each_pair's_order": {"agree": 3, "disagree": 0}, "mean_difference": 0.03, "mean_absolute_difference_as_percent_of_the_mean_size": 1.2, "mean_absolute_difference_in_changes_between_members_as_percent_of_their_mean_size": 4.2}, "PBEsol against r²SCAN": {"on_each_member's_sign": {"agree": 3, "disagree": 0}, "on_each_pair's_order": {"agree": 3, "disagree": 0}, "mean_difference": 0.0167, "mean_absolute_difference_as_percent_of_the_mean_size": 0.9, "mean_absolute_difference_in_changes_between_members_as_percent_of_their_mean_size": 4.2}}}, {"quantity": "shift from the substrate's own line, of a surface atom that the species has changed, in eV", "methods_and_checks": ["Plane-wave PAW DFT in VASP 6.6.1, as the difference of total energies with and without a core hole, corrected on a surface for the hole's periodic images. Each functional takes the same structure, which r²SCAN+rVV10 in our DFT code relaxed, mostly from a learned potential's proposal. Each element's binding energies are tied to one measured line, so the functionals' agreement on their size shows little, and it's their changes between members that test them. The runs have a frozen core, and on our test molecules r²SCAN's 2p shifts of Al, Si, P and S were on average 6 to 7% larger than all-electron PySCF's, by up to 0.6 eV, and some metals' were off by as large a share or more. A small shift whose initial- and final-state parts nearly cancel can be off by a larger one. A member with unlike atoms of an element gives the sort that its note names. Unless the quantity names an element, that atom can be of another element from one member to the next, as the one that binds comes first. Outside metals each face has its own zero, its vacuum level, so a change of binding energy between faces includes that of their potentials, and spectra wouldn't show it as it stands. Members can differ in their site and coverage, and their own records have the known errors."], "members": [{"member": "hydroxylated anatase TiO₂(001), with 4.7 terminal OH per nm²", "note": "2p3/2 of surface Ti bonded to 5 O, and to Cl of the species; its sort is unchecked against measurements", "r²SCAN": -0.04, "HSE06": -0.09, "PBEsol": -0.03}, {"member": "hydroxylated wurtzite ZnO(0001), with 5.6 bridging OH per nm²", "note": "1s of surface O bonded to H and Zn, and to Si of the species; its own record has a doubt; its sort is unchecked against measurements. Its polar slab has a field that, by a PBEsol test of one ending, lowers the top's lines against the substrate's own by roughly 0.2 eV, which can be most of a shift.", "r²SCAN": 1.89, "HSE06": 2.0, "PBEsol": 1.64}, {"member": "hydroxylated monoclinic ZrO₂(-111), with 4.5 bridging OH per nm²", "note": "3d5/2 of surface Zr bonded to 6 O, and to Cl of the species; its sort is unchecked against measurements", "r²SCAN": 0.18, "HSE06": 0.18, "PBEsol": 0.16}], "agreement": {"margin": 0.1, "all methods": {"on_each_member's_sign": {"agree": 2, "disagree": 0, "too_close_to_tell": 1}, "on_each_pair's_order": {"agree": 3, "disagree": 0}}, "HSE06 against r²SCAN": {"on_each_member's_sign": {"agree": 2, "disagree": 0, "too_close_to_tell": 1}, "on_each_pair's_order": {"agree": 3, "disagree": 0}, "mean_difference": 0.02, "mean_absolute_difference_as_percent_of_the_mean_size": 7.6, "mean_absolute_difference_in_changes_between_members_as_percent_of_their_mean_size": 8.3}, "PBEsol against r²SCAN": {"on_each_member's_sign": {"agree": 2, "disagree": 0, "too_close_to_tell": 1}, "on_each_pair's_order": {"agree": 3, "disagree": 0}, "mean_difference": -0.0867, "mean_absolute_difference_as_percent_of_the_mean_size": 13.3, "mean_absolute_difference_in_changes_between_members_as_percent_of_their_mean_size": 13.5}}}]}